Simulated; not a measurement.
{"formula": "Sr8CuAu2", "space_group": "C2/m", "property": "orbital make-up of the electronic states", "method": {"name": "r²SCAN, with Löwdin's projections of the states", "program": "our DFT code", "known_error": "In our tests on 61 crystals, our DFT code and VASP agreed within 0.05 eV on a centre and 1 point on a share nine times in ten, but another choice of orbitals often changes a share by 10 to 60% of itself, and typically moves a centre by 0.1 eV, or by 0.3 for an early metal's d and 0.7 for a metal's p."}, "notes": ["Our DFT code projects the states on free atoms' orbitals, made orthogonal by Löwdin's method, and our own script averages over energy, so counts and shares are approximate.", "A shell's centre is the mean energy of the middle 80% of its filled states, over all its element's atoms, and its marks are the means around their 10% and 90% points. Its count includes its share of the bonds, so a formally empty shell has one too.", "Energies are from the Fermi level, and states are counted down to −12 eV. A shell may have gaps between its marks, so its centre is a mean and needn't be a level. Weight in a distant band can pull a mark far out, and the centre too.", "Densities of states are of both spins, and are converged to about 5%, except beside narrow peaks and in dips. Those at the Fermi level are averaged over about 0.1 eV, so beside a steep edge they take in its tail.", "The rest of the states lies in shells that aren't named, such as most elements' outer s, or in no orbital, as between the atoms. Most metals' empty p shells aren't projected on, so their neighbours' counts and shares take in part of that weight.", "The empty d shell of Sr is projected on for the shares, and not for the counts.", "The d shell of Sr is wide enough to take in part of the neighbours' states, so its weight at the Fermi level can be too high.", "These states are calculated without spin–orbit coupling, which would split Au 5d."], "values": {"filled_shells": {"Cu 3d": {"electrons_per_atom": 9.9, "centre_eV": -3.17, "lower_mark_eV": -3.2, "upper_mark_eV": -3.1}, "Au 5d": {"electrons_per_atom": 9.9, "centre_eV": -4.83, "lower_mark_eV": -4.9, "upper_mark_eV": -4.7}}, "states_at_the_fermi_level_per_eV_per_atom": 0.84, "mean_states_per_eV_per_atom_in_ranges_from_the_fermi_level": {"−1.5 to 0 eV": 0.56, "−0.3 to 0 eV": 0.7, "0 to 0.3 eV": 1.04, "0 to 1.5 eV": 1.19}, "shares_at_the_fermi_level_percent": {"Sr 4d": 70, "Au 5d": 1, "the rest": 29}, "states_at_the_fermi_level_per_eV_per_atom_of_its_element": {"Sr 4d": 0.8, "Cu 3d": 0.029, "Au 5d": 0.035}}, "structure": {"cell": {"a": 13.49, "b": 9.695, "c": 7.524, "beta": 107.7}, "sites": [["Sr", "4i", 0.1351, 0, 0.7462], ["Sr", "4i", 0.4227, 0, 0.2334], ["Sr", "8j", 0.1472, 0.2075, 0.2542], ["Cu", "2a", 0, 0, 0], ["Au", "4i", 0.3125, 0, 0.5486]], "relaxed_in": "r²SCAN", "starting_structure": "a calculated one from the Alexandria database"}, "ground_state": {"method": "r²SCAN", "program": "our DFT code", "energy_above_hull_meV_per_atom": 45, "magnetic_order": "none"}, "notes_on_the_results": {"notes": ["Within 1.5 eV of the Fermi level the density of states, per eV and atom and averaged over about 0.1 eV, is highest (1.39) at +0.60 eV. Within 1.5 eV of the Fermi level it is lowest (0.35) at −1.15 eV."]}, "run_times": {"this_property": ["Our DFT code, r²SCAN single point with density of states, 2 runs (11 atoms, 5×5×5 k-mesh, 9×9×9 k-mesh for the density of states): 46 to 55 s each on 16 vCPUs (AMD EPYC).", "Of these, the runs added for the analysis of the shells (methods run: r²SCAN) used 12 vCPU-minutes.", "Of these, the runs added for the analysis of the Fermi level (methods run: r²SCAN) used 15 vCPU-minutes.", "A calculation may also rest on runs that weren't added for it."]}}